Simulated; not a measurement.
{"formula": "Gd", "space_group": "P6_3/mmc", "property": "the elastic constants, and the bulk, shear and Young's moduli, in a hybrid", "method": {"name": "small strains in a hybrid, starting from the crystal as relaxed in B3LYP", "program": "dft", "run_in": "B3LYP", "in_general": "The crystal is strained slightly along each independent direction, in the hybrid that relaxed it and its own magnetic order. Each cell's atoms are relaxed on a coarse k-mesh, and r²SCAN's change of stress on a fine one corrects for that, except in a magnetic or correlated insulator, or where a strain nearly closes r²SCAN's gap. The moduli are Hill's means at 0 K. The DFT code relaxes the crystal and each strained cell's atoms, and gives the stresses. Our own scripts combine them and fit the constants."}, "caution": "Some of these results are doubtful; see the notes after them.", "structure": {"cell": {"a": 3.693, "c": 5.962}, "sites": [["Gd", "2c", "1/3", "2/3", 0.25]], "relaxed_in": "B3LYP", "starting_structure": "a measured one from the Crystallography Open Database"}, "values": {"bulk_modulus_in_GPa": 38, "shear_modulus_in_GPa": 26, "Young's_modulus_in_GPa": 63}, "notes_on_the_results": {"notes": ["The DFT code strained the relaxed crystal in B3LYP. Its largest moment is 7.54 μB. Its stresses are corrected for a coarse k-mesh by runs of r²SCAN. r²SCAN has next to no gap there, so that correction is rough. With unscreened exchange a metal's shear constants may be further off.", "Elastic constants in GPa (atoms relaxed under strains of about 2%, x along a and y in the plane of a and b): C₁₁ = 74.6, C₁₂ = 24.7, C₁₃ = 17.4, C₃₃ = 71.6, C₄₄ = 24.7.", "A polycrystal, by Hill's mean: bulk modulus 37.7 GPa, shear modulus 25.6 GPa, Young's modulus 62.6 GPa, Poisson's ratio 0.22.", "With 1,176 k-points on the coarse mesh in place of 847, the bulk and shear moduli are 37.7 and 25.5 GPa, and single strains' stiffnesses move by up to 2%.", "Held at the hybrid's lattice and not its own, and with its atoms relaxed, r²SCAN gives a bulk modulus of 33.7 GPa and a shear modulus of 24.3 GPa."], "on_the_method": {"caveats": ["The DFT code strained the relaxed crystal in B3LYP. Its largest moment is 7.54 μB. Its stresses are corrected for a coarse k-mesh by runs of r²SCAN.", "r²SCAN has next to no gap there, so that correction is rough. With unscreened exchange a metal's shear constants may be further off.", "With 1,176 k-points on the coarse mesh in place of 847, the bulk and shear moduli are 37.7 and 25.5 GPa, and single strains' stiffnesses move by up to 2%."]}}, "run_times": {"this_calculation": ["r²SCAN relaxation in a fixed cell for the elastic constants, 5 runs (2 atoms, 6,776 k-points, spin-polarised): from 16 s (1 step) to 6.3 min (3 steps) on 16 vCPUs, summing to 9.7 min.", "B3LYP relaxation in a fixed cell for the elastic constants, 5 runs (2 atoms, 847 k-points, spin-polarised): from 67 s (1 step) to 7.5 min (2 steps) on 16 vCPUs, summing to 20 min.", "r²SCAN single point for the elastic constants, 12 runs (2 atoms, spin-polarised): from 20 s (847 k-points) to 2.0 min (6,776 k-points) on 4 vCPUs (Intel Xeon), summing to 13 min.", "r²SCAN single point for the elastic constants, 2 runs (2 atoms, 6,776 k-points, spin-polarised): 50 to 86 s each on 16 vCPUs (AMD EPYC).", "B3LYP single point for the elastic constants, 4 runs (2 atoms, 1,176 k-points, spin-polarised): 1.7 to 8.7 min each on 16 vCPUs, summing to 17 min.", "Together these used 14 vCPU-hours."]}}